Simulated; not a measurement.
{"formula": "ScPdGe", "space_group": "P-6m2", "property": "relaxed structure and formation energy", "method": {"name": "r²SCAN", "program": "dft", "known_error": "On alloys and other crystals with few anions or none in our tests, it missed measured formation enthalpies by 0.05 eV per atom and volumes by 1.5% on average. Its competing phases and elements may have used any of our builds. Put on one zero, their energies agreed within 0.13 meV per atom in nine of ten, but about one magnetic run in fifty ended in another state."}, "notes": ["A learned potential took the relaxation's first steps, and DFT finished it. No distortion of lower symmetry was looked for, except any that an order of spins or orbitals brings, so the crystal may be unstable against one.", "The hull is built from a list of measured and predicted phases of these elements, in the same method. Most of those were relaxed by a learned potential and then loosely by DFT, which in a few left the potential's cell as it was.", "In our tests the cohesive energies of 22 transition metals missed by 0.4 eV per atom on average, and a compound carries its elements' errors in proportion.", "The states at the Fermi level are averaged over about 0.1 eV.", "The formation energy is relative to hcp Sc (ferromagnetic in r²SCAN, unlike the real metal; the moments lower that metal by about 40 meV per Sc atom), fcc Pd (ferromagnetic in r²SCAN, unlike the real metal; the moments lower that metal by about 10 meV per Pd atom) and diamond Ge."], "structure": {"cell": {"a": 4.315, "c": 3.213}, "sites": [["Sc", "1a", 0, 0, 0], ["Pd", "1d", "1/3", "2/3", 0.5], ["Ge", "1f", "2/3", "1/3", 0.5]], "relaxed_in": "r²SCAN", "before_relaxation": {"source": "a calculated one from the Alexandria database", "space_group": "P-6m2", "cell": {"a": 4.334, "c": 3.252}, "sites": [["Sc", "1a", 0, 0, 0], ["Pd", "1d", "1/3", "2/3", 0.5], ["Ge", "1f", "2/3", "1/3", 0.5]]}}, "values": {"formation_energy_eV_per_atom": -0.925, "energy_above_hull_meV_per_atom": 48, "cohesive_energy_eV_per_atom": 4.93, "band_gap_eV": 0.0, "states_at_fermi_level_per_eV_per_atom": 0.44, "unenhanced_sommerfeld_coefficient_mJ_per_K2_per_mol_of_atoms": 1.04, "density_g_per_cm3": 7.18, "volume_Å3_per_atom": 17.27, "magnetic_order": "none", "dimensions_of_bonding": 3, "is_polar": false, "nearest_neighbours_Å": {"Pd–Ge": 2.49, "Sc–Pd": 2.96}, "neighbours": {"Sc": "6 Pd at 2.96 Å, 6 Ge at 2.96 Å and 2 Sc at 3.21 Å", "Pd": "3 Ge at 2.49 Å, 6 Sc at 2.96 Å and 2 Pd at 3.21 Å", "Ge": "3 Pd at 2.49 Å and 6 Sc at 2.96 Å"}, "shortest_distances_of_other_pairs_Å": {"Ge–Ge": 3.21}, "lowest_mixture_of_other_formulas": [{"formula": "Sc5Pd4Ge6", "space_group": "Immm", "share_of_atoms": 0.833, "formation_energy_eV_per_atom": -0.916, "structure_is_by_analogy": true}, {"formula": "Sc3Pd5", "space_group": "Cmcm", "share_of_atoms": 0.089, "formation_energy_eV_per_atom": -0.917, "structure_is_from": "OQMD"}, {"formula": "Sc2Pd5", "space_group": "Pnma", "share_of_atoms": 0.078, "formation_energy_eV_per_atom": -0.899, "structure_is_by_analogy": true}], "energy_above_that_mixture_meV_per_atom": -11}, "measured": ["Measured on ScPdGe (P-62m): Sommerfeld coefficient 2.13 mJ/(K² mol of atoms) (from 1 to 5 K, from the heat capacity, on a polycrystal).", "Measured on ScPdGe (P-62m): band gap 0 eV (a metal, no gap)."], "notes_on_the_results": {"notes": ["The crystal lies 48 meV per atom above another structure of this formula, one from the Materials Project in space group P-62m. That structure has a formation energy of −0.973 eV per atom and 17.1 Å³ per atom, and is listed with 9 atoms in its primitive cell. On its own mesh of k-points, that structure's gap is zero in r²SCAN. The Materials Project or the COD lists a sample in that space group.", "No lower state came from starting with parallel or opposed spins."]}, "run_times": {"relaxation_and_ground_state": ["The learned potential PET-MAD, first guess at the structure, which DFT may not use (3 atoms): 11 s on 4 vCPUs (AMD EPYC).", "r²SCAN single point, 9 runs: from 9 s (3 atoms, 704 k-points, light settings) to 36 s (6 atoms, 352 k-points, spin-polarised, light settings) on 4 vCPUs (Intel Xeon), summing to 2.6 min.", "r²SCAN relaxation (3 atoms, 972 k-points, 5 steps): 14 s on 4 vCPUs (Intel Xeon).", "r²SCAN relaxation (3 atoms, 5,376 k-points, 5 steps): 17 s on 16 vCPUs (Intel Xeon).", "r²SCAN single point with band energies (3 atoms, 972 k-points, bands at 309 k-points): 16 s on 4 vCPUs (Intel Xeon).", "Together these used 18 vCPU-minutes."]}}